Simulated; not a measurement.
{"fragment": "CCCHO", "formula": "C3HO", "face": "Rh(211)", "about": "Part of a network of reactions for the thermal atomic layer deposition of Rh on itself. The slab was cut from the crystal at rev-vdW-DF2's lattice (a = 3.811 Å), and is 8.4 Å thick, with its lowest 50% of atoms held. It has (111) terraces three atoms wide, between (100) steps. In rev-vdW-DF2's tests of this slab with Cl, CO and an adatom, a finer k-mesh than the energies' moved an energy of adsorption by up to 0.02 eV (1.3%), a wider cell (where the site was the same) by 0.006 eV (0.4%), and more held layers by 0.03 eV (1.7%), where the percentages are of those energies' mean size. The clean slab has no moment in rev-vdW-DF2, but r²SCAN+rVV10 has a magnetic state that is 2 meV an atom lower, which isn't used.", "method": "Plane-wave PAW DFT. rev-vdW-DF2 made the structures and vibrations, from starts that learned potentials proposed, and r²SCAN+rVV10, optB88-vdW and RPBE are single points on those structures. optB88-vdW is close kin to rev-vdW-DF2, so their agreement shows little, and RPBE has no dispersion, so it binds large fragments too weakly. A star marks what is adsorbed. Each fragment is alone in its cell on a clean face, where a film that grows is crowded and rough. Energies are electronic, with no zero-point energy unless they say so. The slab is Rh72, with its lowest 36 atoms held, in a cell of 1.07 nm² by 25 Å, with a dipole correction. Its k-mesh is 2×2 shifted for structures and 3×3 for energies, which are extrapolated from a Gaussian smearing of 0.2 eV. Each energy had a search for lower electronic states. rev-vdW-DF2's also tested for a magnet, and the other methods have spin only where it found one. Free molecules and solids were relaxed in rev-vdW-DF2 too, in cells and meshes of their own, and each method has one cutoff for them and the slab. Atoms count as bonded within 1.22 times the sum of their covalent radii plus 0.1 Å, and hollows of different stacking aren't told apart. Wavenumbers are with the slab held still, so by the reduced mass the stretch of a bond to one of its atoms is too low, by up to about half where that atom is much the lighter.", "search": "The learned potential PET-MAD relaxed 112 starts, which were made by docking it at random sites. It then tried 64 changes to the lowest. Another learned potential relaxed 144 more starts. DFT relaxed 5 of the proposed structures.", "known_errors": ["Against 9 binding energies of H, O and small molecules on Ru, Rh and Ir, derived from measurements, the mean absolute error was 0.33 eV (29% of the mean size) in rev-vdW-DF2, 0.49 (43%) in r²SCAN+rVV10, 0.33 (29%) in optB88-vdW and 0.29 (25%) in RPBE. In rev-vdW-DF2, all of them were too strong. RPBE's error is mostly that of NH₃ and two alkanes, which it binds too weakly or not at all. In rev-vdW-DF2, 7 differences between them of over 0.2 eV (0.61 on average) were 25% off, and 100% had the right sign. So rev-vdW-DF2 missed our pass mark (0.2 eV and 25%, with differences under 50% off and 85% right in sign). Trends between faces are barely tested. No measured case had a halogen, a precursor or a large ligand, or was on Mo or a compound.", "A random 75 early fragments were searched again, about three times as hard and from another seed. In rev-vdW-DF2 that found a state over 0.1 eV lower (3% of a mean formation energy) in 6 of them, by at most 0.8 eV. The larger ones among them had had about 50 to 65 starts on PET-MAD, where later ones have 112."], "first_starts_that_became_something_else_on_PET-MAD": {"CCCO* + H*": 1}, "formation_energy_eV": {"reaction": "3 CH4(g) + H2O(g) → CCCHO* + 6.5 H2(g)", "rev-vdW-DF2": 3.63, "r²SCAN+rVV10": 3.94, "optB88-vdW": 3.7, "RPBE": 5.06, "range": "1.43 eV, 35% of their mean size (0.31 eV without RPBE)", "signs": "agree"}, "in_rev-vdW-DF2": {"bonded": "C to 4 Rh; C to 2 Rh; O to 1 Rh", "bonds_to_the_slab_Å": {"C1–Rh(s)": [2.02, 2.11, 2.15, 2.26], "C2–Rh(s)": [2.1, 2.12], "O5–Rh(s)": [2.13]}, "own_bonds_Å": {"C1–C2": 1.41, "C2–C3": 1.44, "C3–H4": 1.11, "C3–O5": 1.26}, "bader_charge_e": -0.71, "bader_charges_e": {"C1": -0.37, "C2": -0.21, "C3": 0.83, "H4": 0.07, "O5": -1.04}, "work_function_eV": {"clean": 5.15, "with_it": 4.94}, "d_band_centre_of_the_bonded_atoms_when_clean_eV": -1.78, "largest_move_of_a_slab_atom_Å": 0.12, "wavenumbers_cm-1": "108 215 236 272 311 319 355 462 661 882 981 1272 1346 1439 2944", "poses_and_their_eV_above_it_on_the_structures_mesh": [["C to 4 Rh; C to 2 Rh; O to 1 Rh", 0.0], ["C to 3 Rh; C to 2 Rh; C to 1 Rh; O to 1 Rh", 0.05], ["C to 3 Rh; C to 2 Rh", 0.12], ["C to 3 Rh; C to 2 Rh; O to 1 Rh", 0.2]], "structure_Å": "C1 0.00 0.00 0.19; C2 1.28 0.47 0.52; C3 2.19 0.08 1.57; H4 1.79 -0.15 2.58; O5 3.43 0.02 1.40; Rh(s) -0.57 1.30 -1.36; Rh(s) 1.56 -0.42 -1.38; Rh(s) 0.11 -2.14 0.04; Rh(s) -1.97 -0.44 0.04; Rh(s) 1.86 2.14 -0.61; Rh(s) 4.01 0.42 -0.61"}, "run_times": ["a search for a fragment's poses with the learned potential PET-MAD (77 atoms): 587 s on 16 vCPUs (AMD EPYC).", "relaxations with a learned potential, and not DFT (77 atoms): 20 s on one shared H100.", "rev-vdW-DF2 relaxation of a slab, 6 runs (72 to 77 atoms): 34 to 200 s each on 16 vCPUs (AMD EPYC, Intel Xeon).", "rev-vdW-DF2 single point on a slab, with a search for lower electronic states, 4 runs (72 to 77 atoms): 25 to 739 s each on 16 vCPUs (AMD EPYC, Intel Xeon).", "r²SCAN+rVV10 single point on a slab, with a search for lower electronic states, 2 runs (72 to 77 atoms): 122 to 377 s each on 16 vCPUs (AMD EPYC, Intel Xeon).", "optB88-vdW single point on a slab, with a search for lower electronic states, 2 runs (72 to 77 atoms): 38 to 195 s each on 16 vCPUs (AMD EPYC, Intel Xeon).", "RPBE single point on a slab, with a search for lower electronic states, 2 runs (72 to 77 atoms): 29 to 52 s each on 16 vCPUs (AMD EPYC).", "rev-vdW-DF2 force constants of an adsorbate by finite differences in the DFT code (77 atoms): 742 s on 16 vCPUs (Intel Xeon)."]}